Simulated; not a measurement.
{"formula": "Mg3Al2N4", "space_group": "C2/c", "property": "dielectric response", "method": {"name": "r²SCAN perturbation theory, at 0 K", "program": "dft", "known_error": "In our tests against measurements, in r²SCAN, electronic permittivities of main-group and closed-shell compounds were typically 4% too high (65 crystals), and static ones under 20 were 4% off (85, mostly measured at room temperature)."}, "notes": ["The indices and the reflectance, at normal incidence, hold well below the gap and above the vibrations, and the polarisability is by Clausius and Mossotti's relation. A single permittivity is a mean over directions, and the single index and the reflectance follow from the mean electronic permittivity. The principal indices are listed lowest first, and the birefringence is their spread.", "Tensors have x along a and y in the plane of a and b, and a Born tensor is that of the atom at its site's listed position, with a row for each direction of the field. An element's sites are numbered in the structure's order.", "The listed frequencies are harmonic, at Γ and transverse, with each degenerate set given once. Stability away from Γ wasn't calculated.", "The remaining notes are on the crystal's structure and ground state.", "The gap in r²SCAN is typically 20 to 30% too narrow, by our tests."], "caution": "Some of these results are doubtful; see the notes after them.", "structure": {"cell": {"a": 9.879, "b": 7.23, "c": 5.436, "beta": 90.19}, "sites": [["Mg", "4e", 0, 0.0986, 0.25], ["Mg", "8f", 0.1121, 0.3748, 0.0308], ["Al", "8f", 0.19, 0.1241, 0.6067], ["N", "8f", 0.1195, 0.3364, 0.4348], ["N", "8f", 0.1419, 0.0909, 0.9338]], "relaxed_in": "r²SCAN", "starting_structure": "a calculated one from the Alexandria database"}, "values": {"static_permittivity": 15.2, "electronic_permittivity": 4.47, "ionic_permittivity": 10.7, "refractive_index": 2.11, "principal_refractive_indices": [2.078, 2.125, 2.137], "birefringence": 0.059, "reflectance_below_the_gap": 0.128, "electronic_polarisability_Å3_per_formula_unit": 12.4, "static_permittivity_tensor": [[24.6, 0, 0.2], [0, 9.63, 0], [0.2, 0, 11.4]], "electronic_permittivity_tensor": [[4.57, 0, 0], [0, 4.32, 0], [0, 0, 4.52]], "born_charges_e": [{"site": "Mg1", "mean": 1.95, "tensor": [[2.15, 0, 0.04], [0, 1.76, 0], [0, 0, 1.96]]}, {"site": "Mg2", "mean": 2.03, "tensor": [[2.18, 0.12, 0.01], [0.13, 1.98, -0.06], [0.04, -0.01, 1.94]]}, {"site": "Al", "mean": 2.33, "tensor": [[2.24, 0.2, -0.03], [0.25, 2.34, -0.23], [-0.07, -0.05, 2.41]]}, {"site": "N1", "mean": -2.67, "tensor": [[-2.99, -0.05, -0.14], [0.01, -2.64, 0.17], [-0.14, 0.1, -2.38]]}, {"site": "N2", "mean": -2.67, "tensor": [[-2.5, -0.01, 0.14], [-0.01, -2.55, 0.19], [0.17, 0.26, -2.95]]}], "infrared_active_frequencies_cm-1": [148, 155, 247, 251, 267, 279, 318, 339, 361, 363, 409, 413, 458, 459, 493, 541, 582, 584, 599, 621, 656, 700, 734, 769], "permittivity_that_each_adds": [4.33, 0.07, 0.14, 0.1, 0.04, 0.01, 1.05, 0.15, 1.68, 0.09, 0.28, 0.21, 0.05, 0.03, 0.28, 0.01, 0.23, 0.87, 0.56, 0.04, 0.02, 0.04, 0.37, 0.08], "other_optical_frequencies_cm-1": [181, 183, 223, 230, 278, 298, 312, 318, 347, 358, 380, 384, 418, 424, 461, 471, 497, 527, 541, 565, 578, 631, 654, 687, 705, 752, 799], "highest_polar_longitudinal_frequency_cm-1": 869}, "ground_state": {"method": "r²SCAN", "program": "dft", "energy_above_hull_meV_per_atom": 97, "magnetic_order": "none"}, "notes_on_the_results": {"notes": ["The k-mesh may be coarse for the vibrations. It wasn't refined further, since a small error in their forces would change the static permittivity by under 4%.", "Of the 10.7 that the ions add to the mean permittivity, 4.33 comes from the vibration at 148 cm⁻¹ (kinetic energy 73% Mg and 20% N), 1.68 from that at 361 cm⁻¹ (50% Mg and 43% N) and 1.05 from that at 318 cm⁻¹ (62% Mg, 21% Al and 17% N). The polar vibrations' mean frequency, weighted by what each adds and taken over inverse squares, is 210 cm⁻¹.", "The lowest optical vibration's kinetic energy is 73% Mg and 20% N, and the highest one's 77% N and 22% Al.", "The structure's symmetry forbids piezoelectricity."]}, "run_times": {"this_property": ["r²SCAN DFPT Γ-point phonons, permittivity and Born charges with their ground state (18 atoms, 50 k-points, further k-points of its own for the field's response): 28 s on 16 vCPUs (AMD EPYC)."]}}